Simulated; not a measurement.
{"formula": "Hg2CdTeSe2", "space_group": "Cmc2_1", "property": "plasma frequency and Fermi velocity", "method": {"name": "r²SCAN+rVV10", "program": "The DFT code and BoltzTraP2 26.3.1", "known_error": "In our tests on 28 metals, its plasma frequencies missed the measured ones by 13% in the median and were mostly too high, most of all in the magnets Fe and FeSn, at 1.7 and 2.6 times the measured."}, "caution": "Some of these results are doubtful; see the notes after them.", "values": {"plasma_frequency_eV": null, "rms_fermi_velocity_1e5_m_per_s": null, "resistivity_times_mean_free_path_1e-16_ohm_m2": null}, "structure": {"cell": {"a": 13.253, "b": 7.657, "c": 7.261}, "sites": [["Hg", "8b", 0.1714, 0.1624, 0], ["Cd", "4a", 0, 0.3137, 0.4726], ["Te", "4a", 0, 0.3329, 0.861], ["Se", "8b", 0.1694, 0.1632, 0.3675]], "relaxed_in": "r²SCAN+rVV10", "starting_structure": "a calculated one from the Alexandria database"}, "ground_state": {"method": "r²SCAN+rVV10", "program": "dft", "energy_above_hull_meV_per_atom": 43, "magnetic_order": "none"}, "notes_on_the_results": {"notes": ["BoltzTraP2 interpolated the bands from 13646 irreducible k-points. The sums over the Fermi surface are at 300 K, without spin–orbit coupling. The plasma frequency is Drude's, unscreened. All electrons are taken to have one mean free path λ, which isn't calculated. Correlations that make electrons heavier are left out. The figures below failed a check, so they are only a guide, and aren't given as values.", "The plasma frequency is 0.13 eV along b, 0.12 along c and 0.12 along a, with a root mean square of 0.13. The root-mean-square velocity is 5.38 × 10⁵ m/s. On their own k-mesh, these sums have 0.001 states per eV and atom at the Fermi level.", "The resistivity times λ is 20000 × 10⁻¹⁶ Ω m² along b, 24000 along a and 25000 along c, with a harmonic mean of 23000. A product of over 999 isn't given as a value, since it is only rough, and the k-mesh's noise can make it far too low.", "With under 0.02 states per eV and atom at the Fermi level the sums are unsure, since the k-meshes may miss or misjudge such small pockets of carriers. The valence and conduction bands overlap by next to nothing, if at all, so the number of carriers depends strongly on the temperature.", "These figures aren't quite converged: between the two densest k-meshes that were used, the lowest, the middle and the highest plasma frequency differ by 0.01, 0.01 and 0.00 eV, and their root mean square by 4%.", "A plasma frequency under 0.2 eV may be mostly the k-mesh's noise.", "The remaining notes are on the crystal's structure and ground state.", "The ground state's bands, in r²SCAN+rVV10, touch or overlap only slightly, and that functional can close a real gap."]}, "run_times": {"this_property": ["r²SCAN+rVV10 single point with band energies, 21 runs (12 atoms, 120 k-points): from 14 s (bands at 45 k-points) to 4.5 min (bands at 1,950 k-points) on 16 vCPUs, summing to 56 min.", "BoltzTraP2, band interpolation and Boltzmann transport, 5 runs (12 atoms, 4 bands): from 3 s (45 irreducible k-points) to 22 s (1,760 irreducible k-points) on 4 vCPUs (AMD EPYC), summing to 37 s.", "BoltzTraP2, band interpolation and Boltzmann transport, 2 runs (12 atoms, 4 bands): 1.7 min (4,921 irreducible k-points) and 18 min (13,646 irreducible k-points) on 32 vCPUs.", "Together these used 26 vCPU-hours."]}}